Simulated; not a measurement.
{"formula": "RhIn3", "space_group": "P4_2/mnm", "property": "lattice thermal conductivity", "of": {"temperature_K": 600}, "method": {"name": "the phonons' Boltzmann equation with three-phonon, four-phonon and isotope scattering but none by electrons, and wave-like tunnelling between branches, on forces from r²SCAN", "program": "The DFT code, phono3py 4.13 and FourPhonon 1.3, with our own scripts for the force constants", "known_error": "In our tests near 300 K, some in PBEsol, crystals that were too anharmonic for this method or had imaginary modes came out at 0.3 to 4 times the measured value."}, "notes": ["In r²SCAN the crystal has no gap, or one of under 0.1 eV. Heat that electrons carry, which is most of a good metal's, is left out, and so is their scattering of phonons. In our test, InAs, InSb and black phosphorus, whose calculated gaps are under 0.1 eV, came within 13% of their measured conductivities. Cu, TiC and θ-TaN came within 15% of the lattice's part in published calculations that have that scattering, but W was 4 times as high. Al was about 2 to 3.5 times as high as published even without it. TiN, HfN, TaC and NbC, which were checked for their high values, were 4 to 9 times as high as published lattice parts.", "An element's sites are numbered in the order in which the structure lists them.", "The supercells' electrons are smeared by 0.2 eV, which weakens any anomaly that comes from the Fermi surface.", "Wavevectors q are in the reciprocal axes of the conventional cell."], "caution": "Some of these results are doubtful; see the notes after them.", "values": {"conductivity_W_per_m_K": null}, "structure": {"cell": {"a": 7.027, "c": 7.189}, "sites": [["Rh", "4f", 0.1561, 0.1561, 0], ["In", "4c", 0, 0.5, 0], ["In", "8j", 0.3485, 0.3485, 0.2579]], "relaxed_in": "r²SCAN", "starting_structure": "a calculated one from the Materials Project"}, "ground_state": {"method": "r²SCAN", "program": "dft", "energy_above_hull_meV_per_atom": 0, "magnetic_order": "none"}, "notes_on_the_results": {"notes": ["The conductivity isn't settled, since at 600 K the calculated widths of its phonons are on average 10.0% of their frequencies, and we trust this perturbation theory only up to 8%. The fitted force constants give no imaginary phonon.", "The solution itself came to 0.65 W/(m K), as a mean over directions. That and the figures below may be far off, and count as no values. In our tests, crystals that were too anharmonic mostly came out at 0.4 to 0.9 times their measured conductivities, but CuI at 4 times. The force constants were fitted to the forces in 68 randomly displaced supercells, without the long-range forces of Born charges, which need a gap.", "By direction, the solution came to 0.72 W/(m K) in the plane of a and b, and 0.52 along c.", "The heat capacity is 1.85 MJ/(m³ K). In displacements as large as classical thermal motion's, the cubic forces are 27% of the harmonic ones. The strongest bonds set that figure, which says little of a loosely held atom. Over all the modes, most of which carry little heat, the phonons' widths are on average 10.0% of their frequencies. Four-phonon collisions make 29% of the scattering of those that carry the heat.", "Half of the heat is carried by phonons below 40 cm⁻¹, and nine tenths below 157, in a spectrum that reaches 234. Half is carried by free paths of over 1.4 nm, in modes that hold 2.4% of the heat capacity. Half is carried by phonons that are faster than 1.5 km/s, and half by those that live longer than 1.4 ps. These medians follow whichever modes still carry the heat, so more scattering can raise them.", "By frequency, in steps of 20 cm⁻¹ from zero, the shares of the heat are 21, 30, 11, 6, 6, 6, 6, 6, 3 and 3%, with 4% above 200. By branch, counted from the lowest at each wavevector, the first 6 carry 16, 12, 9, 3, 3 and 4%, and the other 42 together 52%.", "These are the 8 modes with the largest shares of the heat on this mesh of 567 wavevectors, each with its number of equivalent wavevectors, its frequency, speed and lifetime, and their joint share: branch 1 at q = (1/9, 0, 0), ×4, 13 cm⁻¹, 2.3 km/s, 36 ps, 7.0%; branch 3 at q = (1/9, 0, 0), ×4, 22 cm⁻¹, 4.1 km/s, 7.5 ps, 4.4%; branch 2 at q = (1/9, 0, 0), ×4, 13 cm⁻¹, 2.3 km/s, 18 ps, 3.4%; branch 3 at q = (0, 0, 1/7), ×2, 23 cm⁻¹, 3.1 km/s, 13 ps, 3.0%; branch 1 at q = (1/9, 1/9, 0), ×4, 17 cm⁻¹, 2.2 km/s, 18 ps, 2.9%; branch 2 at q = (1/9, 0, 1/7), ×8, 20 cm⁻¹, 2.1 km/s, 8.0 ps, 2.7%; branch 1 at q = (1/9, 0, 1/7), ×8, 16 cm⁻¹, 1.6 km/s, 13 ps, 2.5%; branch 7 at q = (1/9, 0, 1/7), ×8, 34 cm⁻¹, 3.2 km/s, 3.0 ps, 2.3%. The modes nearest Γ also stand for the longer waves that the mesh misses, so their shares, and those of the lowest frequencies, depend on the mesh. The four-phonon rates are sampled at random, so the lifetime and share of a mode that is scattered mostly that way can be far off.", "It would be 35% higher without four-phonon scattering, the same with one isotope of each element, and the same by relaxation times, which treat every collision as resisting the flow. Tunnelling between modes gives 43% of it, or 0.28 W/(m K), which is left out of the shares of the heat above. Our own correction for the longest sound waves, which phono3py's mesh samples poorly, gives 8% of the conductivity. In grains of 100 nm, whose walls scatter every phonon, it is 0.61 W/(m K), or 94% as much. Of the heat in those grains, tunnelling aside, half is carried below 46 cm⁻¹ and nine tenths below 162, and the lowest three branches carry 31%. With the bulk crystal's tunnelling, the conductivity within such a grain is 0.67 W/(m K) along a, 0.67 along b and 0.48 along c. Tunnelling isn't calculated again for the mean values without four-phonon scattering, with one isotope of each element and in grains, but is held at 0.28 W/(m K).", "By the fitted force constants, the lowest optical mode at Γ is 27 cm⁻¹, with 100% of its kinetic energy on In (52% on In2 and 48% on In1); and the lowest mode of the waves that double the cell, at R, is 24 cm⁻¹, with 96% of its kinetic energy on In (50% on In1 and 46% on In2). Under 40 cm⁻¹ the fit can be off by tens of cm⁻¹, and can hide a weak instability.", "At 600 K its phonons are strongly damped. Heat then also shifts their frequencies, which is left out, and can change the value by a third or more.", "A separate calculation of its harmonic spectrum, by frozen waves, found no imaginary mode at its own wavevectors.", "The remaining notes are on the crystal's structure and ground state.", "Learned potentials relaxed some other structures of this formula and put them higher, and DFT didn't calculate them, so one may still be lower."]}, "run_times": {"this_property": ["Drawing of randomly displaced supercells: 2 s on 4 vCPUs (AMD EPYC).", "r²SCAN single point, 72 runs: from 29 s (48 atoms, 18 k-points) to 4.7 min (80 atoms, 36 k-points) on 16 vCPUs, summing to 70 min.", "phono3py and FourPhonon, phonon Boltzmann transport with three-phonon scattering and randomly sampled four-phonon processes, after a fit of force constants to given forces (16 atoms, 567 three-phonon q-points): 5.7 min on 16 vCPUs (AMD EPYC).", "Together these used 20 vCPU-hours."]}}